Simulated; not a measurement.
{"formula": "La3Ru2Al3", "space_group": "C2/m", "property": "Mössbauer parameters", "of": {"nucleus": "99Ru"}, "method": {"name": "r²SCAN", "program": "dft", "known_error": "In our tests its isomer shifts missed 11 measured ones by 0.06 mm/s on average, of a range of 1.9."}, "notes": ["The parameters are for atoms at rest. Velocities are for the γ ray of 89.4 keV. The coupling is eQVzz, for the excited level's tabulated quadrupole moment Q of +231 mb (Stone, IAEA, INDC(NDS)-0833, 2021).", "The isomer shift is against Ru metal, from the density at the nucleus by a straight line that is fitted to the measured shifts of 11 sites. Four of those are complex ions, which we calculated in salts of our own choice. We haven't compared this nucleus's calculated couplings with measured ones."], "structure": {"cell": {"a": 16.12, "b": 4.687, "c": 5.104, "beta": 97.93}, "sites": [["La", "2a", 0, 0, 0], ["La", "4i", 0.1637, 0, 0.5605], ["Ru", "4i", 0.2053, 0, 0.0926], ["Al", "2d", 0, 0.5, 0.5], ["Al", "4i", 0.3556, 0, 0.9621]], "relaxed_in": "r²SCAN", "starting_structure": "a calculated one from the Open Quantum Materials Database"}, "values": {"sites": {"Ru": {"isomer_shift_mm_per_s": -0.18, "quadrupole_coupling_mm_per_s": 1.49, "Vzz_1e21_V_per_m2": 19.2, "asymmetry": 0.7, "Vzz_axis": "towards a neighbouring La"}}}, "ground_state": {"method": "r²SCAN", "program": "dft", "energy_above_hull_meV_per_atom": 75, "magnetic_order": "none"}, "notes_on_the_results": {"notes": ["By Löwdin's projections, Ru's d orbitals hold 7.54 electrons, and dxy + dx²−y² − (dxz + dyz)/2 − dz² is 0.00, with z along the axis of Vzz. These counts move charge from anions to cations, so they compare only between sites with like neighbours, and to about 0.03 electron. A positive imbalance makes Vzz more positive, but uneven p orbitals, which aren't counted, often outweigh it."]}, "run_times": {"this_property": ["r²SCAN single point with electric field gradients, 2 runs (8 atoms): 16 s (1,080 k-points) and 24 s (2,250 k-points) on 16 vCPUs (AMD EPYC).", "r²SCAN single point (8 atoms, 540 k-points): 13 s on 16 vCPUs (AMD EPYC).", "Together these used 14 vCPU-minutes."]}}